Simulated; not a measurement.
{"formula": "Sr2Ni2Cu", "space_group": "R-3m", "property": "Bader charges", "method": {"name": "r²SCAN+rVV10, with Bader's analysis of the density", "program": "our DFT code", "known_error": "In our tests on over 100 crystals, our DFT code's and VASP's mean charges of an element differed by 0.01 e in the median, and by about 0.3 e at most, in perchlorates, where our DFT code's match a calculation with all the electrons."}, "notes": ["A Bader charge is not an oxidation state: in a salt it's usually smaller, and in an alloy it also counts how the atoms share the space.", "Our own script averages the atoms' charges, and gives any maximum of the density on a bond between two like atoms of a non-metal or metalloid to those atoms.", "Electrons between the atoms, as in an electride, count as an atom's unless the density has a maximum there."], "structure": {"cell": {"a": 4.102, "c": 26.555}, "sites": [["Sr", "6c", 0, 0, 0.424], ["Ni", "6c", 0, 0, 0.321], ["Cu", "3a", 0, 0, 0]], "relaxed_in": "r²SCAN+rVV10", "starting_structure": "a calculated one from the Alexandria database"}, "values": {"mean_charges_e": {"Sr": 0.84, "Ni": -0.62, "Cu": -0.44}, "mean_basin_volumes_Å3": {"Sr": 36.4, "Ni": 18.9, "Cu": 18.4}}, "ground_state": {"method": "r²SCAN+rVV10", "program": "our DFT code", "energy_above_hull_meV_per_atom": 31, "magnetic_order": "none"}, "run_times": {"this_property": ["Our DFT code, r²SCAN+rVV10 single point with Bader charges (5 atoms, 722 k-points): 28 s on 4 vCPUs (AMD EPYC)."]}}